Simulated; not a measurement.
{"formula": "Be2Si2AsP3", "space_group": "C2", "property": "point defect", "of": {"defect": "C on P's site", "site": ["P", "2b", 0, 0.2283, 0.5]}, "method": {"name": "HSE06 supercell at one k-point, with the atoms held where r²SCAN left them after a search in PBEsol, and corrected for its size", "program": "VASP 6.6.1, with our DFT code for the band gap and the permittivities, and pydefect 0.10.1 for the correction", "known_error": "Only two deep acceptors' levels were checked, which were 0.06 and 0.13 eV deeper than measured."}, "notes": ["Charges from +1 to −1 were calculated, in a supercell of 48 atoms whose images lie 9.7 Å apart. There, at one mean-value k-point, away from Γ, VASP relaxed eleven defect structures with PBEsol, and then, with r²SCAN, the best at each charge that the defect held. A relaxation stops, often at its first step in the second functional, once it is predicted to gain under 4 meV more in the first or 8 meV in the second, and that gain is counted. One that runs out of steps may have up to 50 meV left. The size correction (after Kumagai and Oba) uses a static permittivity of 9.9 to 10.3 by axis. Of two sites it is on the one that is lowest at a charge of −1, by 0.14 eV in PBEsol. Its other charges were started only there, and on another site its levels may differ.", "Only the nearest neighbours are listed, so longer bonds may be left out.", "A shallow level's depth isn't the hybrid's own, since the model takes its mass and permittivity from the study in r²SCAN.", "The remaining notes are on the crystal's structure and ground state.", "The gap in r²SCAN is typically 20 to 30% too narrow, by our tests."], "caution": "Some of these results are doubtful; see the notes after them.", "structure": {"cell": {"a": 11.519, "b": 5.168, "c": 5.174, "beta": 116.53}, "sites": [["Be", "4c", 0.128, 0, 0.8702], ["Si", "4c", 0.1268, 0.4867, 0.3824], ["As", "2a", 0, 0.761, 0], ["P", "2b", 0, 0.2283, 0.5], ["P", "4c", 0.25, 0.2424, 0.2379]], "relaxed_in": "r²SCAN", "starting_structure": "a calculated one from the Open Quantum Materials Database"}, "values": {"host_band_gap_eV": 1.68, "stable_charges": [0, -1], "transition_levels": [{"charges": "0/-1", "above_valence_band_eV": 0.06, "below_conduction_band_eV": 1.62, "kind": "shallow acceptor"}]}, "ground_state": {"method": "r²SCAN", "program": "our DFT code", "energy_above_hull_meV_per_atom": 4, "magnetic_order": "none"}, "notes_on_the_results": {"notes": ["VASP then ran HSE06 on two of the defect's structures and on the perfect cell, with the atoms held. Those are the states that were stable in r²SCAN or might become so, and the hybrid hasn't tested any other charge. The valence-band top is the perfect cell's highest level, moved by r²SCAN's step from its k-point to the true top, and the gap of 1.7 eV is HSE06's by our DFT code.", "As the Fermi level rises through the gap, the defect's charge goes from 0 to −1. (0/−1) is shallow: no deeper state of its hole was found, and a hydrogen-like model with a calculated band mass of 0.45 free-electron masses binds it by roughly 0.061 eV. No positive state was found to be stable in the gap.", "Counting from the valence-band top, the study from r²SCAN's energies, in the same gap, has (0/−1) shallow, about 0.061 eV from the valence-band top by a hydrogen-like model.", "At a charge of −1, it has 2 Be at 1.86 Å and 2 Si at 1.86 Å, where P had 2 Be at 2.17 Å and 2 Si at 2.25 Å.", "In HSE06 some of the charge is in a band at a charge of 0, so that state is left out.", "These further numbers aren't settled. A state at a charge of 0 isn't counted, since some of the charge is in a band. If it is counted, then by HSE06's own states, at 0 and −1, (0/−1) lies 0.27 eV above the valence-band top. The energy of so spread a hole depends on the cell. At its one k-point, the perfect crystal's highest filled level lies 0.16 eV below the valence-band top, and the hole gains up to 0.16 eV by exchange with itself."]}, "run_times": {"this_property": ["Our DFT code, r²SCAN single point (8 atoms, 75 k-points): 9 s on 4 vCPUs (AMD EPYC).", "Our DFT code, HSE06 single point with band energies (8 atoms, 128 k-points, bands at 1 k-point): 62 s on 16 vCPUs (AMD EPYC).", "Our DFT code, r²SCAN single point with band energies (8 atoms, 128 k-points, bands at 4 k-points): 11 s on 4 vCPUs (AMD EPYC).", "Our DFT code, r²SCAN DFPT Γ-point phonons, permittivity and Born charges with their ground state (8 atoms, 144 k-points, 9×9×9 k-mesh for the density and further k-points of its own for the field's response): 47 s on 16 vCPUs (AMD EPYC).", "pydefect, finite-size charge corrections, 11 runs: 2 to 3 s each on 4 vCPUs (AMD EPYC), summing to 24 s.", "Its runs, timed or not, include those on the perfect crystal, and the semilocal search for the defect's structures."]}}